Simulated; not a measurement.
{"formula": "BaYMn2O5", "space_group": "P4/nmm", "property": "phonon spectrum", "method": {"name": "harmonic phonons by finite displacements in r²SCAN+U", "program": "The DFT code for the forces and phonopy 4.13 for the interpolation, with our own scripts for the force constants and sums", "known_error": "In our tests on crystals that r²SCAN makes magnetic metals, the highest optical frequency at Γ, without any longitudinal shift, was typically 4% from the measured one and at worst 19% (12 crystals), but it gave a stable ferromagnet (hcp Co) a large imaginary mode in two programs."}, "notes": ["The force constants are from frozen waves at 6 distinct wavevectors, on a superlattice that is at least 11 Å across. The softest waves were calculated again with more k-points.", "The electrons are smeared by 0.15 eV, which weakens any anomaly that comes from the Fermi surface.", "The sums over the modes are given whether or not the crystal survives to each temperature, and leave out anharmonicity, thermal expansion, the electrons' part and the spins' part.", "The k-points can move a metal's low modes far: in our tests a denser mesh raised one by half in one metal, and made a large imaginary one real in another.", "An instability that the Fermi surface causes between the calculated wavevectors could be missed, as could a weak one to a uniform strain.", "The Debye temperature is that of a Debye spectrum with the same mean frequency, and can lie far from the usual one, which rests on the sound waves.", "The dispersion's lines are in the reciprocal axes of the conventional cell, and run from Γ up to the wave that doubles the primitive cell. A point with * is interpolated, which is least sure for the lowest branches, and can make a real mode imaginary.", "The remaining notes are on the crystal's structure and ground state.", "r²SCAN+U can choose the wrong magnetic order, or give one to a crystal that really has none."], "caution": "Some of these results are doubtful; see the notes after them.", "values": {"has_imaginary_modes": false, "highest_frequency_cm-1": 597, "optical_frequencies_at_gamma_cm-1": [37, 69, 92, 92, 99, 108, 108, 133, 146, 146, 148, 153, 155, 155, 174, 174, 186, 202, 205, 205, 218, 218, 224, 242, 246, 246, 287, 290, 290, 320, 320, 330, 347, 347, 363, 363, 364, 390, 390, 408, 423, 426, 438, 445, 507, 519, 531, 556, 556, 562, 562], "frequencies_at_zone_boundary_cm-1": {"Z": [48, 58, 58, 69, 69, 80, 91, 91, 93, 120, 140, 140, 144, 145, 148, 155, 155, 156, 156, 166, 178, 178, 184, 219, 240, 240, 256, 280, 280, 303, 303, 306, 306, 327, 338, 338, 362, 366, 366, 374, 389, 389, 402, 426, 432, 436, 437, 500, 526, 542, 557, 557, 562, 562], "X": [67, 67, 82, 82, 99, 99, 115, 115, 122, 122, 160, 160, 172, 172, 175, 175, 182, 182, 200, 200, 227, 227, 240, 240, 243, 243, 259, 259, 264, 264, 282, 282, 303, 303, 340, 340, 351, 351, 399, 399, 405, 405, 455, 455, 473, 473, 495, 495, 497, 497, 531, 531, 592, 592], "R": [69, 69, 77, 77, 100, 100, 118, 118, 120, 120, 142, 142, 145, 145, 178, 178, 184, 184, 206, 206, 210, 210, 236, 236, 254, 254, 265, 265, 274, 274, 280, 280, 334, 334, 340, 340, 351, 351, 362, 362, 426, 426, 455, 455, 467, 467, 495, 495, 498, 498, 529, 529, 597, 597], "M": [69, 69, 78, 78, 110, 110, 122, 122, 133, 133, 141, 141, 186, 186, 187, 187, 198, 198, 216, 216, 239, 239, 256, 256, 257, 257, 266, 266, 282, 282, 293, 293, 314, 314, 347, 347, 365, 365, 393, 393, 408, 408, 454, 454, 468, 468, 491, 491, 536, 536, 550, 550, 551, 551], "A": [76, 76, 78, 78, 97, 97, 116, 116, 133, 133, 138, 138, 184, 184, 186, 186, 196, 196, 202, 202, 206, 206, 268, 268, 275, 275, 277, 277, 292, 292, 294, 294, 337, 337, 344, 344, 363, 363, 364, 364, 428, 428, 456, 456, 459, 459, 483, 483, 548, 548, 549, 549, 551, 551]}, "dispersion_cm-1": {"(ζ, 0, 0)": {"ζ = 0": [0, 0, 0, 37, 69, 92, 92, 99, 108, 108, 133, 146, 146, 148, 153, 155, 155, 174, 174, 186, 202, 205, 205, 218, 218, 224, 242, 246, 246, 287, 290, 290, 320, 320, 330, 347, 347, 363, 363, 364, 390, 390, 408, 423, 425, 438, 445, 507, 519, 531, 556, 556, 562, 562], "ζ = 1/4*": [43, 44, 69, 87, 99, 100, 102, 108, 122, 131, 141, 142, 147, 155, 160, 166, 171, 183, 192, 197, 209, 217, 222, 227, 230, 233, 245, 245, 276, 280, 283, 289, 308, 312, 332, 345, 356, 366, 375, 380, 386, 419, 420, 432, 442, 453, 465, 506, 523, 527, 530, 537, 577, 578], "ζ = 1/2": [67, 67, 82, 82, 99, 99, 115, 115, 122, 122, 160, 160, 172, 172, 175, 175, 182, 182, 200, 200, 227, 227, 240, 240, 243, 243, 259, 259, 264, 264, 282, 282, 303, 303, 340, 340, 351, 351, 399, 399, 405, 405, 455, 455, 473, 473, 495, 495, 497, 497, 531, 531, 592, 592]}, "(ζ, ζ, 0)": {"ζ = 0": [0, 0, 0, 37, 69, 92, 92, 99, 108, 108, 133, 146, 146, 148, 153, 155, 155, 174, 174, 186, 202, 205, 205, 218, 218, 224, 242, 246, 246, 287, 290, 290, 320, 320, 330, 347, 347, 363, 363, 364, 390, 390, 408, 423, 425, 438, 445, 507, 519, 531, 556, 556, 562, 562], "ζ = 1/4*": [58, 69, 74, 96, 100, 100, 112, 115, 138, 138, 143, 152, 155, 155, 177, 177, 182, 184, 216, 218, 218, 220, 228, 232, 236, 246, 247, 255, 263, 277, 285, 294, 296, 318, 337, 348, 366, 371, 378, 380, 401, 416, 421, 434, 443, 483, 495, 501, 519, 524, 546, 549, 558, 558], "ζ = 1/2": [69, 69, 78, 78, 110, 110, 122, 122, 133, 133, 141, 141, 186, 186, 187, 187, 198, 198, 216, 216, 239, 239, 256, 256, 257, 257, 266, 266, 282, 282, 293, 293, 314, 314, 347, 347, 365, 365, 393, 393, 408, 408, 454, 454, 468, 468, 491, 491, 536, 536, 550, 550, 551, 551]}, "(0, 0, ζ)": {"ζ = 0": [0, 0, 0, 37, 69, 92, 92, 99, 108, 108, 133, 146, 146, 148, 153, 155, 155, 174, 174, 186, 202, 205, 205, 218, 218, 224, 242, 246, 246, 287, 290, 290, 320, 320, 330, 347, 347, 363, 363, 364, 390, 390, 408, 423, 425, 438, 445, 507, 519, 531, 556, 556, 562, 562], "ζ = 1/4*": [33, 33, 43, 59, 75, 85, 85, 101, 101, 114, 139, 143, 143, 147, 151, 155, 155, 171, 171, 176, 176, 185, 188, 217, 237, 237, 249, 264, 264, 292, 292, 317, 317, 323, 329, 342, 342, 365, 365, 370, 389, 389, 405, 426, 427, 438, 443, 504, 523, 537, 556, 556, 562, 562], "ζ = 1/2": [48, 58, 58, 69, 69, 80, 91, 91, 93, 120, 140, 140, 144, 145, 148, 155, 155, 156, 156, 166, 178, 178, 184, 219, 240, 240, 256, 280, 280, 303, 303, 306, 306, 327, 338, 338, 362, 366, 366, 374, 389, 389, 402, 426, 432, 436, 437, 500, 526, 542, 557, 557, 562, 562]}}, "density_of_states": {"bin_width_cm-1": 40, "percent_of_modes": [0, 6, 9, 10, 10, 9, 10, 7, 7, 6, 5, 5, 5, 6, 3]}, "mean_frequency_cm-1": 285, "mean_frequency_by_element_cm-1": {"Ba": 96, "Y": 162, "Mn": 263, "O": 356}, "debye_temperature_of_the_mean_frequency_K": 546, "widest_gap_cm-1": 0, "zero_point_energy_meV_per_atom": 53.0, "vibrational_free_energy_meV_per_atom": {"50 K": 53, "100 K": 51, "200 K": 39, "298 K": 20, "600 K": -80, "1000 K": -270}, "vibrational_entropy_J_per_K_mol_atoms": {"50 K": 1.6, "100 K": 6.1, "200 K": 15.6, "298 K": 23.3, "600 K": 39.1, "1000 K": 51.4}, "isochoric_heat_capacity_J_per_K_mol_atoms": {"50 K": 3.7, "100 K": 9.8, "200 K": 17.5, "298 K": 20.9, "600 K": 23.8, "1000 K": 24.5}, "isochoric_specific_heat_at_298_K_J_per_g_K": 0.451, "mean_on_site_force_constant_N_per_m": {"Ba": 89, "Y": 157, "Mn": 264, "O": 136}, "rms_displacement_along_one_axis_at_298_K_Å": {"Ba": 0.088, "Y": 0.069, "Mn": 0.063, "O": 0.091}, "rms_displacement_along_one_axis_at_0_K_Å": {"Ba": 0.038, "Y": 0.036, "Mn": 0.038, "O": 0.06}, "rms_displacement_by_axis_at_298_K_Å": {"Ba": {"c": 0.099, "perpendicular to c": 0.081}, "Y": {"c": 0.072, "perpendicular to c": 0.067}, "Mn": {"c": 0.071, "perpendicular to c": 0.059}, "O": {"c": 0.102, "perpendicular to c": 0.084}}}, "structure": {"origin_choice": 2, "cell": {"a": 5.564, "c": 7.611}, "sites": [["Ba", "2a", 0.75, 0.25, 0], ["Y", "2b", 0.75, 0.25, 0.5], ["Mn", "2c", 0.25, 0.25, 0.2604], ["Mn", "2c", 0.25, 0.25, 0.7253], ["O", "2c", 0.25, 0.25, 0.9952], ["O", "8j", 0.0063, 0.0063, 0.6841]], "relaxed_in": "r²SCAN+U (U = 1.7 eV on Mn)", "starting_structure": "a measured one from the Crystallography Open Database"}, "ground_state": {"method": "r²SCAN+U", "program": "dft", "energy_above_hull_meV_per_atom": 0, "magnetic_order": "antiferromagnetic", "kind_of_order_is_decided_in_this_method": false}, "notes_on_the_results": {"notes": ["The zone's boundary is listed only where a wave doubles the cell. The softest mode there has 100% of its kinetic energy on O, and moves the atoms mostly perpendicular to c. O moves furthest.", "The spectrum has no gap wider than 6 cm⁻¹.", "It's calculated as a metal, without LO–TO splitting, so if the real crystal has a gap, the top of each band of modes may be too low.", "The forces are those of its calculated antiferromagnetic order at 0 K.", "The remaining notes are on the crystal's structure and ground state.", "The Mn ions lie on a symmetry axis and, by a rough count from the net moment, may have their d level partly filled, and no run started from a Jahn–Teller distortion that alternates from ion to ion. So r²SCAN+U could have missed a gap that needs such a distortion, or an order of the orbitals or charges.", "The crystal comes out as a metal with its U, which suits insulators: a U favours moments, and an order of charges or orbitals that would open a gap can be missed."]}, "run_times": {"this_property": ["r²SCAN+U single point, 48 runs (spin-polarised): from 58 s (18 atoms, 512 k-points) to 12 min (36 atoms, 256 k-points) on 16 vCPUs, summing to 3.7 h.", "r²SCAN+U single point, 6 runs (36 atoms, 600 k-points, spin-polarised): 7.6 to 15 min each on 32 vCPUs (Intel Xeon), summing to 60 min.", "phonopy, phonon spectrum and thermal properties from given force constants (18 atoms): 3 s on 4 vCPUs (AMD EPYC).", "phonopy, phonon density of states from given force constants (18 atoms): 2 s on 4 vCPUs (AMD EPYC).", "phonopy, phonon dispersion from given force constants (18 atoms): 2 s on 4 vCPUs (AMD EPYC).", "Together these used 92 vCPU-hours."]}}